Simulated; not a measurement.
{"formula": "BaFeSi4O10", "space_group": "P4/ncc", "property": "relaxed structure and ground state", "method": {"name": "PBEsol", "program": "dft", "in_general": "The crystal is relaxed with density functional theory in a plane-wave PAW code, using PBEsol, a GGA functional, with spin. DFT starts from a learned potential's guess (PET-MAD or PET-OMat) where that lies near the starting structure, and from the starting structure too where the guess goes far. A few collinear magnetic orders are tried wherever a moment survives, and the relaxation keeps the starting symmetry unless such an order lowers it. All this is at 0 K, for perfectly ordered crystals, without zero-point energy, spin–orbit coupling, a Hubbard U or long-range dispersion forces."}, "caution": "Some of these results are doubtful; see the notes after them.", "values": {"volume_Å3_per_atom": 14.3, "density_g_per_cm3": 3.38, "formation_energy_eV_per_atom": -2.659, "band_gap_eV": 1.12, "least_direct_gap_eV": 1.12, "magnetic_order": "antiferromagnetic", "net_spin_moment_μB_per_formula_unit": 0.0, "largest_atomic_spin_moment_μB": 3.3}, "structure": {"origin_choice": 2, "cell": {"a": 7.512, "c": 16.226}, "sites": [["Ba", "4b", 0.75, 0.25, 0], ["Fe", "4c", 0.25, 0.25, 0.0909], ["Si", "16g", 0.0145, 0.067, 0.3459], ["O", "8f", 0.531, 0.469, 0.25], ["O", "16g", 0.0007, 0.2183, 0.8643], ["O", "16g", 0.0229, 0.12, 0.0901]], "relaxed_in": "PBEsol", "starting_structure": "a measured one from the Crystallography Open Database", "before_relaxation": {"space_group": "P4/ncc", "origin_choice": 2, "cell": {"a": 7.516, "c": 16.077}, "sites": [["Ba", "4b", 0.75, 0.25, 0], ["Fe", "4c", 0.25, 0.25, 0.092], ["Si", "16g", 0.0191, 0.0646, 0.3452], ["O", "8f", 0.5258, 0.4742, 0.25], ["O", "16g", 0.0025, 0.2223, 0.8623], ["O", "16g", 0.0254, 0.1085, 0.09]]}}, "measured": ["Measured at an unlisted temperature: a = 7.516 Å and c = 16.077 Å (Hazen and Burnham, American Mineralogist 59, 1166, 1974; COD 9000418). The relaxed volume is 0.8% larger. In the measured cell, the relaxed fractional coordinates put every atom within 0.09 Å of its measured place."], "notes_on_the_results": {"notes": ["Relaxed BaFeSi₄O₁₀: space group P4/ncc, 64 atoms in the primitive cell, 14.30 Å³ per atom, 3.38 g/cm³", "Neighbours: Ba has 8 O (4 at 2.70 and 4 at 2.91 Å) [4 more O at 3.57 Å]. Fe has 4 O at 1.97 Å [FeO₄ square]. Si has 4 O (1 at 1.60, 1 at 1.62 and 2 at 1.64 Å) [SiO₄ tetrahedron, angles 105 to 115°]. O1 has 2 Si at 1.62 Å (176° apart). O2 has 2 Si at 1.64 Å (150° apart) and 1 Ba at 2.91 Å. O3 has 1 Si at 1.60 Å, 1 Fe at 1.97 Å (Si–O–Fe 133°) and 1 Ba at 2.70 Å. The shortest Si–Si distance is 3.17 Å, Fe–Si 3.27 Å and Ba–Si 3.48 Å.", "Formation energy: −2.659 eV per atom, from bcc Ba (space group Im-3m), hcp Fe (space group P6_3/mmc, antiferromagnetic in PBEsol, unlike the real metal; PBEsol puts this form 37 meV per atom lower than bcc Fe), Si (space group Fd-3m) and O₂ molecules.", "Magnetism: undecided, since the lowest states are too close to rank with confidence. One has a net moment of 4.0 μB per formula unit, and the results here are for another, which is antiferromagnetic, with no net moment. Spins are parallel out to 6.08 Å, and opposed in all of the Fe–Fe pairs at 7.41 Å and in none at 7.51 Å. The spins form (001) layers 3.0 to 5.2 Å apart, two up and two down. The moments within atomic spheres, whose radii are about 0.4 of each atom's shortest bond and so grow with it, are Fe ±3.30, O3 ±0.06 μB. With these spins parallel, the net moment is 4.00 μB per formula unit, which counts the spin outside the spheres too.", "This is the lowest state found from seven collinear starts. On the structure relaxed from parallel spins, rougher runs with fewer k-points give the states these energies in meV per Fe, by the share of Fe–Fe pairs that are opposed: half at 6.08 Å and half at 7.41 Å, −0.3; this order (none at 6.08 Å and all at 7.41 Å), −0.2; parallel, 0; all at 6.08 Å and all at 7.41 Å, 0.0. With the full k-points, and relaxed only where that promised a gain, this state lies 0.2 meV per Fe below parallel spins. Relaxing this order promised next to no gain, so its structure is the one to which the parallel start relaxed. The order that is lowest in the list has no final run to set against this one, so the pattern of the opposed spins is in doubt. The list leaves out further states, from +0.1 up.", "Band gap (PBEsol): 1.12 eV, direct, at a point near k = (0.42, 0.25, 0.5). The valence bands are as high at A, to within 0.01 eV. Here k is in the reciprocal axes of the conventional cell."], "on_the_method": {"caveats": ["Relaxing this order promised next to no gain, so its structure is the one to which the parallel start relaxed. The order that is lowest in the list has no final run to set against this one, so the pattern of the opposed spins is in doubt."]}}, "run_times": {"this_calculation": ["The learned potential PET-OMat, first guess at the structure, which DFT may not use (64 atoms): 10 s on 4 vCPUs (AMD EPYC).", "PBEsol single point, 4 runs (spin-polarised): from 14 s (64 atoms, 18 k-points) to 29 s (64 atoms, 75 k-points) on 16 vCPUs (AMD EPYC), summing to 87 s.", "PBEsol single point, 6 runs (64 atoms, 8 k-points, light settings): from 14 s to 22 s (spin-polarised) on 4 vCPUs (AMD EPYC), summing to 1.9 min.", "PBEsol relaxation (64 atoms, 18 k-points, spin-polarised, 6 steps): 26 s on 16 vCPUs (AMD EPYC).", "PBEsol single point with band energies, 2 runs (64 atoms, 75 k-points, spin-polarised): 37 s (bands at 19 k-points) and 59 s (bands at 29 k-points) on 16 vCPUs (AMD EPYC).", "Together these used 64 vCPU-minutes."]}}